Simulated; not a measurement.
{"property": "migration barrier of a dopant or an impurity", "host": "Mo", "host_structure": "bcc", "guest": "V", "defect": "V on a site of Mo, paired with a vacancy of Mo", "definition": "The highest point of the lowest path that was found on which the guest can travel without end in at least one direction, counted from the defect's lowest form (a form is a relaxed local minimum). As for diffusion in equilibrium, the path needn't pass through that form, though a guest that starts there has to get out of it first. Only paths on which the vacancy stays within 4.5 Å of the guest's site count, so the path has any way that the vacancy needs round the guest as well as their exchange. It leaves out the energy to form the vacancy.", "method": "Plane-wave PAW DFT in our DFT code, on the host's r²SCAN lattice, with the supercell fixed and all atoms free. Forms were relaxed from many starts and joined by climbing-image elastic bands, in r²SCAN at 420 eV, in 128 sites with 2×2×2 k-points. In all it took 11 relaxations and 12 bands in r²SCAN. r²SCAN's barrier is from single points on the deciding structures, at 520 eV with 4×4×4 k-points. The moments were free, from one start in which none was reversed. There is no zero-point, thermal, spin–orbit or added dispersion term.", "known_errors": "r²SCAN missed 10 measured activation energies of solutes in Cu and Al by 0.23 eV on average (at worst 0.56 too low). No other host was checked. The search can miss a lower form or path. A second one, with other random starts and twice the effort, moved 3 of 97 barriers by over 0.1 eV. VASP, on the same structures, came within 0.02 eV of 18 r²SCAN barriers of closed-shell defects in hosts with a gap, on average, and 0.11 at worst.", "migration_barrier_eV": {"r2SCAN": 1.54}, "r2SCAN_barrier_is_for_travel": "in all three dimensions", "highest_hop_in_which_the_guest_moves": {"top_over_the_lowest_form_eV": {"r2SCAN": 1.54}, "top_over_its_own_lower_end_in_r2SCAN_as_relaxed_eV": 1.32}, "diffusion_by_thermal_vacancies": {"about": "The activation energy is the formation energy, less the binding (positive if they attract), plus the migration barrier, all in r²SCAN.", "r2SCAN_vacancy_formation_eV": 3.07, "r2SCAN_binding_of_the_lowest_pair_eV": -0.04, "r2SCAN_activation_energy_eV": 4.65}, "directions": {"about": "These are r²SCAN's as relaxed, and those by extent count from form A. Directions and planes are in the conventional cell, and stand for their equivalents, which together may span more dimensions than one path does. All but the lowest had a lighter search, and so are upper bounds.", "r2SCAN_barriers_by_extent_of_travel_eV": {"in all three dimensions": 1.48}}, "path": {"about": "Structures and energies here are r²SCAN's as relaxed, before the final single points, and energies count from form A. A letter stands for all of a form's copies by symmetry, and a hop may be taken either way. Up to five of the lowest forms are listed, with those on the path. Other atoms than those named may lie well off their sites.", "forms": {"A": {"r2SCAN_energy_eV": 0.0, "is": "V on a site of Mo, with a site of Mo empty 4.5 Å from its own. Nearest to the guest are 8 Mo at 2.71 to 2.72 Å and 6 Mo at 3.13 to 3.14 Å."}, "B": {"r2SCAN_energy_eV": 0.1, "is": "V on a site of Mo, with a site of Mo empty 3.1 Å from its own. Nearest to the guest are 8 Mo at 2.69 to 2.73 Å and 5 Mo at 3.13 to 3.16 Å."}, "C": {"r2SCAN_energy_eV": 0.16, "is": "V on a site of Mo, with a site of Mo empty 2.7 Å from its own. Nearest to the guest are 7 Mo at 2.70 to 2.72 Å and 6 Mo at 3.12 to 3.14 Å."}}, "hops": [{"hop": 1, "between": ["C", "B"], "largest_moves": "Mo by 2.7 Å", "r2SCAN_energies_along_it_eV": [0.16, 0.51, 1.2, 1.46, 1.41, 1.21, 0.54, 0.1]}, {"hop": 2, "between": ["C", "C"], "largest_moves": "V by 2.7 Å", "r2SCAN_energies_along_it_eV": [0.16, 0.46, 1.1, 1.44, 1.48, 1.39, 0.61, 0.16], "is_the_highest": true, "its_moments_or_occupations_change_on_the_way": true}], "a_sequence_of_hops_that_repeats": [1, 2, 1], "at_the_highest_saddle": "Nearest to the guest are 6 Mo at 2.64 Å.", "r2SCAN_top_of_the_lowest_path_found_that_passes_through_A_as_relaxed_eV": 1.54}, "r2SCAN_as_relaxed_by_sites_in_the_supercell_eV": {"128": 1.48}, "structures": {"about": "The cells are the host's r²SCAN ones. The atoms are those within 4.5 Å of the guest, in Å from it, as r²SCAN relaxed them. The saddle needn't lie beside the lowest form.", "space_group": "Im-3m (229)", "conventional_cell_ang": [[3.151, 0.0, 0.0], [0.0, 3.151, 0.0], [0.0, 0.0, 3.151]], "supercell_ang": [[0.0, 12.605, 0.0], [12.605, 0.0, 0.0], [0.0, 0.0, -12.605]], "lowest_form": ["V 0.00 0.00 0.00", "Mo -1.57 -1.57 -1.56", "Mo 1.57 1.57 -1.55", "Mo -1.57 -1.57 1.57", "Mo 1.57 1.57 1.55", "Mo -1.57 1.56 -1.56", "Mo 1.57 -1.57 -1.56", "Mo -1.57 1.57 1.57", "Mo 1.57 -1.57 1.57", "Mo 0.01 0.01 -3.13", "Mo 0.01 0.01 3.13", "Mo 0.03 3.13 0.00", "Mo 3.13 0.03 0.00", "Mo -3.14 0.00 0.00", "Mo 0.00 -3.14 0.00", "Mo 0.00 3.15 -3.14", "Mo 3.15 0.00 -3.14", "Mo 0.00 3.15 3.14", "Mo 3.15 0.00 3.14", "Mo 3.15 -3.15 0.00", "Mo -3.15 3.15 0.00", "Mo -3.15 0.00 3.15", "Mo 0.00 -3.15 3.15", "Mo -3.15 0.00 -3.15", "Mo 0.00 -3.15 -3.15", "Mo -3.15 -3.15 0.00"], "highest_saddle": ["V 0.00 0.00 0.00", "Mo 0.81 -2.38 -0.81", "Mo -0.81 -0.81 -2.38", "Mo -2.38 0.81 -0.81", "Mo 0.81 0.81 2.38", "Mo 2.38 -0.81 0.81", "Mo -0.81 2.38 0.81", "Mo -2.33 -2.33 -0.77", "Mo -2.33 0.77 2.33", "Mo 0.77 -2.33 2.33", "Mo 2.33 -0.77 -2.33", "Mo -0.77 2.33 -2.33", "Mo 2.33 2.33 0.77", "Mo -3.90 -0.78 0.78", "Mo -0.78 -3.90 0.78", "Mo -0.78 -0.78 3.90", "Mo 0.78 0.78 -3.90", "Mo 0.78 3.90 -0.78", "Mo 3.90 0.78 -0.78", "Mo -2.36 -2.36 2.36", "Mo 2.36 2.36 -2.36"]}, "warnings_in_any_run_including_those_set_aside": {"cutoff_below_recommended": "The cutoff of 420 eV is below the recommended 500 eV.", "lost_moment": "An atom or the cell lost its initial magnetic moment.", "changed_spin": "The magnetic moment of an atom or the cell changed by 0.1 Bohr magnetons between two SCF runs.", "neb_electronic_states": "The barrier may be based on energies from two different electronic states."}, "run_times": ["a stretch of the search, which is many r²SCAN relaxations and elastic bands, in our DFT code, 4 runs (127 atoms): 3,740 to 9,749 s each on 32 vCPUs (Intel Xeon).", "r²SCAN single point, at the higher cutoff and on the finer mesh, in our DFT code, 10 runs (127 atoms): 381 to 3,941 s each on 32 vCPUs (AMD EPYC, Intel Xeon).", "r²SCAN relaxation and single point of a cell without the pair, in our DFT code, 2 runs (127 to 128 atoms): 394 to 460 s each on 16 vCPUs (AMD EPYC).", "r²SCAN relaxation and single point of a cell without the pair, in our DFT code, 4 runs (127 to 128 atoms): 544 to 1,655 s each on 32 vCPUs (AMD EPYC, Intel Xeon)."]}